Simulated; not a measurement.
{"formula": "MgSeO4", "space_group": "Cmcm", "property": "point defect", "of": {"defect": "Al on Mg's site"}, "method": {"name": "r²SCAN supercell at one k-point, searched from several starting structures in PBEsol, corrected for its size, and set against HSE06's band edges", "program": "VASP 6.6.1, with our DFT code for the band edges and the permittivity, and pydefect 0.10.1 for the correction", "known_error": "Twenty donors' levels were 0.15 eV from measured ones on average, but the seven deeper than 0.1 eV were 0.4 off and the worst 1.4; formation energies were 0.5 eV off for Schottky and Frenkel pairs, nearly all in halides, and a like calculation of neutral oxygen vacancies was 0.8 eV off."}, "notes": ["Charges from +1 to −1 were calculated, in a supercell of 96 atoms whose images lie 10.9 Å apart. There, at one mean-value k-point, away from Γ, VASP relaxed 13 defect structures with PBEsol, and then, with r²SCAN, the best at each charge that the defect held. A relaxation stops, often at its first step in the second functional, once it is predicted to gain under 4 meV more in the first or 8 meV in the second, and that gain is counted. One that runs out of steps may have up to 50 meV left. The size correction (after Kumagai and Oba) uses a static permittivity of 5.5 to 9.4 by axis.", "The remaining notes are on the crystal's structure and ground state.", "The gap in r²SCAN is typically 20 to 30% too narrow, by our tests."], "caution": "Some of these results are doubtful; see the notes after them.", "values": {"host_band_gap_eV": 5.34, "stable_charges": null, "transition_levels": [{"charges": "+1/0", "above_valence_band_eV": null, "below_conduction_band_eV": null}, {"charges": "0/-1", "above_valence_band_eV": null, "below_conduction_band_eV": null}], "formation_energy_with_fermi_level_at_valence_band_top_eV": {"+1": -1.38, "0": null, "-1": 7.05}, "formation_energy_with_fermi_level_in_mid_gap_eV": null, "growth_for_these_energies": {"chemical_potentials_from_elements_at_0_K_eV": {"Al": -7.6, "Mg": -6.12}, "in_equilibrium_with": ["solid MgSeO₃ (structure by analogy)", "solid Al₂O₃ from the Materials Project", "solid Al₂(SeO₃)₃ (structure by analogy)"]}, "unpaired_electrons": {"+1": 0, "0": 1, "-1": 0}}, "structure": {"cell": {"a": 5.441, "b": 8.197, "c": 6.504}, "sites": [["Mg", "4a", 0, 0, 0], ["Se", "4c", 0, 0.3517, 0.25], ["O", "8f", 0, 0.2444, 0.0406], ["O", "8g", 0.2472, 0.4717, 0.25]], "relaxed_in": "r²SCAN", "starting_structure": "a calculated one from the Materials Project"}, "ground_state": {"method": "r²SCAN", "program": "our DFT code", "energy_above_hull_meV_per_atom": 0, "magnetic_order": "none"}, "notes_on_the_results": {"notes": ["Aligned by the mean electrostatic potential, HSE06's valence-band top lies 0.88 eV below r²SCAN's, and its conduction-band bottom 0.48 eV above r²SCAN's, whose gap is 3.99 eV with the supercell's settings. Unless it is said below, a deep level stays put while those edges move, so its depth changes by that edge's shift.", "The charges' crossing (+1/−1) lies 4.21 eV above the valence-band top.", "At a charge of +1, it has 6 O at 1.87 to 1.99 Å, where Mg had 6 O at 2.02 to 2.14 Å. At a charge of −1, it has 6 O at 1.70 to 2.04 Å, where Mg had 6 O at 2.02 to 2.14 Å. At a charge of 0 the defect has the localised electron. 27% of its orbital is on one O, with 25% on one Se and 39% in all on three more O nearby. The first O's bond to Se, of 1.71 Å, lengthens by 0.27 Å, its bond to Al, of 1.98 Å, shortens by 0.19 Å, and its bond to Mg, of 2.22 Å, shortens by 0.21 Å. The O moves 0.28 Å relative to those neighbours.", "By these energies the crystal can't form from O₂ at 1000 K and 1 bar (−1.10 eV for O), so the growth that needs the least of that gas is taken, whether or not it is the best.", "The following capture's numbers are only for information, and aren't settled, since the energy of one of its two charges isn't. At a charge of 0 the defect can capture a hole from the valence-band top, which frees 3.42 eV. The atoms then move, by 2.6 amu^½ Å in mass-weighted distance, and give 1.97 eV to phonons, so the emission peaks at 1.45 eV. Of that relaxation, 0.36 eV is the correction for the cell's size, mostly for the ions' polarisation beyond it. The motion and its forces are only those within the cell. By the forces that set off that motion, the phonons' mean energy is 67 meV, and so the Huang–Rhys factor is 29. That makes the band 0.86 eV wide at half its height in the cold, and 0.92 eV at 300 K. The two states' parabolas cross 0.27 eV up, which is the classical barrier to capture without light. Any error in HSE06's gap passes into these energies.", "At a charge of 0 the electron is loosely trapped. In our tests such ones came out up to 1.1 eV deeper than in HSE06, so that charge's energy and levels aren't settled. That charge may be the lowest in mid-gap, so the energy there isn't settled.", "These numbers aren't settled, and are only for information. The charges that came out stable are +1, 0 and −1. With the Fermi level at the valence-band top, the formation energy came out at 2.05 eV at a charge of 0. A localised carrier's energy is from an orbital of the distorted cell without it, and moves with its band edge from r²SCAN to HSE06. Counted from the valence-band top, the runs put the level (+1/0) at 3.42 eV and the level (0/−1) at 5.00 eV. In mid-gap the formation energy came out at 1.30 eV.", "With the Fermi level less than 1.38 eV above the valence-band top its energy is below zero, so it would form until it had pushed the Fermi level back.", "Only the nearest neighbours are listed, so longer bonds may be left out. HSE06 often makes so wide a gap too narrow, by a few tenths of an eV or, in the widest, by over 2 eV, so levels may lie further from one edge or both than is given, and one just inside the true gap may be missed. The edges' error also passes into the formation energies of charged states, and of those with a shallow or localised carrier."]}, "run_times": {"this_property": ["Our DFT code, r²SCAN single point (12 atoms, 60 k-points): 7 s on 4 vCPUs (AMD EPYC).", "Our DFT code, HSE06 single point with band energies (12 atoms, 45 k-points, bands at 2 k-points): 25 s on 16 vCPUs (AMD EPYC).", "Our DFT code, r²SCAN single point with band energies (12 atoms, 180 k-points, bands at 4 k-points): 11 s on 4 vCPUs (AMD EPYC).", "Our DFT code, r²SCAN DFPT Γ-point phonons, permittivity and Born charges with their ground state (12 atoms, 60 k-points, further k-points of its own for the field's response): 22 s on 16 vCPUs (AMD EPYC).", "pydefect, finite-size charge corrections, 20 runs: 2 to 4 s each on 4 vCPUs, summing to 55 s.", "Its runs, timed or not, include those on the perfect crystal, and any on an element, but not those behind its hull of competing phases."]}}